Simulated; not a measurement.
{"formula": "Sc2NiAs2", "space_group": "P6_3/mmc", "property": "optical response and colour of a metal", "method": {"name": "r²SCAN", "program": "dft", "known_error": "In our tests on 21 metals, its reflectance near 633 nm missed the measured one by 4 percentage points in the median, but by 19 to 28 in copper, TiN and AuAl₂, and in an earlier test by 38 in VN."}, "notes": ["The spectrum is that of independent particles, without local fields or spin–orbit coupling. The free electrons' damping isn't calculated, but taken as 0.1 eV. The transitions between bands are smeared by 0.1 eV, and their lifetimes, which would smooth peaks and dips, are left out.", "A reflectance is a flat surface's at normal incidence, and the colour is that of its mirror reflection in daylight. They and ε are means over polarisations. The film is free-standing and has that mean ε, and the sunlight is AM1.5G. The sphere is far smaller than the wavelength, and a value for a range is a mean over photon energy. The dip is the lowest clear local minimum from 390 to 750 nm, and its place is only rough.", "The lowest plasmon is taken as the first energy at which ε₁ rises through zero with an ε₂ under 2, or under 5 if that zero is sharp. The strongest peak of energy loss can lie far higher. Over 8 eV ε₁ often grazes zero, so the plasmon can be many eV wide, and another zero could have counted. Its energy hasn't been tested against measurement."], "values": {"unscreened_plasma_energy_of_free_electrons_eV": 2.11, "least_unscreened_plasma_energy_over_polarisations_eV": 1.75, "polarisation_of_plasmon_and_onset": "across c", "lowest_plasmon_eV": 17.63, "interband_onset_eV": null, "reflectance_percent": {"450 nm": 42, "550 nm": 43, "633 nm": 40, "650 nm": 40}, "permittivity_at_633_nm": {"ε1": 9.2, "ε2": 12}, "dip_in_reflectance": {"wavelength_nm": 650, "reflectance_percent": 40}, "interband_ε2": {"0.5 eV": 8.8, "0.75 eV": 27, "1 eV": 30, "1.25 eV": 20, "1.5 eV": 15, "2 eV": 12, "3 eV": 12, "5 eV": 9.2}, "colour_CIELAB": {"L*": 71, "a*": -3, "b*": 0, "C*": 3}, "sunlight_absorbed_by_an_opaque_piece_percent": 54, "daylight_through_a_10_nm_film_percent": 29, "width_of_hyperbolic_range_eV": 0.06, "absorption_of_a_small_sphere_in_water_um2_per_um3": {"400 to 700 nm": 14, "700 to 1350 nm": 5.6}, "mean_interband_ε2_from_800_to_2500_nm": 22}, "structure": {"cell": {"a": 3.951, "c": 13.141}, "sites": [["Sc", "4f", "1/3", "2/3", 0.6162], ["Ni", "2b", 0, 0, 0.25], ["As", "2a", 0, 0, 0], ["As", "2c", "1/3", "2/3", 0.25]], "relaxed_in": "r²SCAN", "starting_structure": "a calculated one from the Alexandria database"}, "ground_state": {"method": "r²SCAN", "program": "dft", "energy_above_hull_meV_per_atom": 34, "magnetic_order": "none"}, "notes_on_the_results": {"notes": ["The free electrons' plasma energy is 2.11 eV (2.3 across c and 1.7 along c). The plasmon is given for light polarised across c, where the crystal conducts best. That polarisation's ε₁ first rises through zero at 0.45 eV, but with an ε₂ of 9.1 that is too damped to count as a plasmon. The lowest zero that is sharp, or has little loss, is the plasmon at 17.63 eV.", "Up to 8 eV, the mean ε₂ of the transitions between bands has local peaks of 29 at 1.0 eV and 16 at 2.3 eV. For light polarised across c, the ε₂ of the transitions between bands is already over 1 at 0.3 eV, the lowest energy that is looked at, so no onset is given. A clear window, in which it stays under 1 just above the plasmon, is looked for only where the plasmon lies under 5 eV.", "At 633 nm, by axis, ε is 13 + 14i across c and 2.2 + 7.7i along c. Depending on the polarisation, it reflects 43% across c and 33% along c, a contrast of 10 points.", "Between 0.5 and 5 eV, a small sphere of it in water absorbs with its most prominent peak at 1.79 eV, where its cross-section for each volume is 12 μm² per μm³ and ε is −1.5 + 7.5i for the polarisation that absorbs most. By 5 eV that cross-section has risen further, to 51. The sphere's plasmon needs ε₁ near −3.5 and a small ε₂.", "From 0.31 eV to 0.37 eV the crystal is hyperbolic: ε₁ is negative for one polarisation and positive for another, and in both larger in size than ε₂. The loss matters least at 0.32 eV, where ε is −29 + 22i across c and 17 + 11i along c. Its lower end is set by the positive ε₁, and just beyond it ε is 12 + 14i along c. Its upper end is set by the negative ε₁, and just beyond it ε is −13 + 13i across c."]}, "run_times": {"this_property": ["r²SCAN single point with independent-particle optics (10 atoms, 484 k-points, 155 bands, k·p interpolation between the k-points): 3.4 min on 4 vCPUs (Intel Xeon)."]}}